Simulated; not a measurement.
{"material": "amorphous Si₇₆B₂₄ oxynitride with 50% N", "nominal_atomic_percent": {"B": 9.58, "N": 30.03, "O": 30.03, "Si": 30.35}, "how_its_cells_were_made": "The learned potential PET-MAD-S 1.6 cooled 6 melts of about 98 atoms (starting temperature 4100 to 4400 K) at 110 to 120 K/ps, with its pressure corrected to DFT's, to 45% of their starting temperature, and then to 300 K in a few ps. VASP, in r²SCAN+rVV10 without spin, then relaxed each glass's atoms and volume at 0 K. Springs kept the hot anions from pairing. So fast a quench leaves more disorder than a real glass has, and the composition may really crystallise or unmix.", "caution": "Some of these results are doubtful; see the notes after them.", "cells": 6, "density": {"method": "The volume that VASP's r²SCAN+rVV10 gave after the learned potential's quench.", "known_error": "It was 4% from the measured density (root mean square) in 45 oxide glasses and dense films.", "g_per_cm3": 2.6}, "thermal_conductivity": {"method": "Calculated by the harmonic theory of Allen and Feldman, in r²SCAN+rVV10 without spin, by our plane-wave PAW DFT code. That relaxed each cell's atoms again at its volume, to 0.003 eV/Å, and found its force constants by perturbation theory, at 500 eV and Γ. They were interpolated to 4×4×4 wavevectors, with the long-ranged forces of the Born charges. A mode's diffusivity sums its couplings to the others by the heat flux, and we gave that sum's delta function a Gaussian's standard deviation of 1.8 to 2 meV, which is four spacings of the lower half of the modes. The modes have Bose–Einstein statistics, and the structure is frozen at every temperature. Anharmonicity, the long free paths of sound waves, any electrons' heat and a film's interfaces are left out.", "known_error": "It usually reads low, and it failed its check on films. For about 55 bulk oxide glasses at room temperature, it gave a median 0.8 of the measured value, and 0.65 to 1.1 for eight in ten. About a quarter of those were measured as diffusivities, which we multiplied by our own heat capacities. For 19 oxide and nitride films the median was 0.8 too, but that range was 0.5 to 1.6, and it predicted the changes between one laboratory's films no better than assuming none. In–Zn and In–Ga–Zn oxides read 0.45 to 0.75, and no oxide of Hf or Zr could be checked. Other temperatures are nearly unchecked, and the cold values can be much lower still, as Si₃N₄'s was at 100 K.", "numerical_tests": "In tests on three to fourteen oxide cells each, other k-points, a higher cutoff or HSE06 moved the value at 300 K by under 2%. Twice the atoms moved Al₂O₃'s by 2%, and SiO₂'s by −1 ± 8%. VASP's force constants, with our own sum, agreed within 3% in two cells.", "at_300_k_w_per_m_k": 1.08, "its_standard_error_over_the_cells": 0.03, "by_cell_at_300_k_w_per_m_k": {"1": 1.09, "2": 0.973, "3": 1.07, "4": 1.22, "5": 1.02, "6": 1.09}, "thermal_diffusivity_at_300_k_mm2_per_s": 0.564, "by_temperature_w_per_m_k": {"100 K": 0.432, "150 K": 0.664, "200 K": 0.841, "250 K": 0.975, "300 K": 1.08, "400 K": 1.22, "500 K": 1.31, "600 K": 1.37}}, "minimum_thermal_conductivity": {"method": "Cahill and Pohl's formula, for comparison, with the speeds of sound from Voigt's averages of VASP's r²SCAN+rVV10 elastic constants. For those a learned potential proposed how the ions follow a strain.", "known_error": "For about 75 oxides and nitrides, the value at 300 K was a median 1.0 times the measured one, and 0.7 to 1.6 for eight in ten. Such cells' Young's moduli average about a fifth under the measured ones, so the speeds are probably a tenth low.", "longitudinal_and_transverse_speeds_km_per_s": [8.27, 4.76], "at_300_k_w_per_m_k": 1.4, "at_high_temperature_w_per_m_k": 1.9}, "thermodynamics": {"method": "Our harmonic sums over the same r²SCAN+rVV10 modes of our DFT code, at constant volume.", "known_error": "They weren't checked against measurements. They leave out anharmonicity, expansion, the glass transition and the configurational entropy.", "heat_capacity_j_per_g_k": {"100 K": 0.208, "150 K": 0.363, "200 K": 0.503, "250 K": 0.627, "300 K": 0.733, "400 K": 0.898, "500 K": 1.01, "600 K": 1.09}, "vibrational_entropy_at_300_k_j_per_k_and_mole_of_atoms": 11.1, "zero_point_energy_mev_per_atom": 115.0}, "vibrations": {"method": "Our sums over the same harmonic r²SCAN+rVV10 modes and Allen–Feldman diffusivities of our DFT code, with the cells pooled. A participation ratio is 1 where all atoms share a mode's energy equally.", "known_error": "They weren't checked against measurements. In four cells of various glasses, VASP's wavenumbers agreed within about 5 cm⁻¹ (root mean square). So small a cell describes the lowest band poorly, and overstates a localised mode's participation ratio.", "columns": ["per cent of the modes", "their mean diffusivity in mm²/s", "per cent of the conductivity at 300 K", "their mean participation ratio at Γ", "per cent of the infrared intensity at Γ, by the Born charges of every cell"], "by_wavenumber_per_cm": {"0 to 100": [2.3, 1.3, 9.6, 0.33, 0.0], "100 to 200": [9.2, 0.801, 22.8, 0.44, 0.3], "200 to 300": [10.9, 0.697, 22.0, 0.46, 0.9], "300 to 400": [12.1, 0.585, 18.3, 0.48, 2.8], "400 to 500": [11.1, 0.452, 11.3, 0.44, 5.1], "500 to 600": [7.2, 0.381, 5.2, 0.4, 4.0], "600 to 700": [7.9, 0.34, 4.2, 0.34, 4.5], "700 to 800": [7.6, 0.285, 2.6, 0.33, 9.4], "800 to 900": [7.5, 0.212, 1.5, 0.26, 14.6], "900 to 1000": [6.8, 0.188, 0.9, 0.18, 16.9], "1000 to 1100": [6.7, 0.228, 0.8, 0.19, 15.2], "1100 to 1200": [4.1, 0.203, 0.3, 0.13, 8.1], "1200 to 1300": [3.1, 0.179, 0.2, 0.09, 6.5], "1300 to 1400": [2.1, 0.166, 0.1, 0.06, 6.8], "1400 to 1500": [1.0, 0.115, 0.0, 0.04, 2.1], "1600 to 1700": [0.1, 0.077, 0.0, 0.02, 0.3], "1700 to 1800": [0.1, 0.017, 0.0, 0.02, 0.2], "1800 to 1900": [0.2, 0.065, 0.0, 0.02, 1.4], "1900 to 2000": [0.1, 0.043, 0.0, 0.02, 0.8]}}, "dielectric_response": {"method": "Perturbation theory in r²SCAN+rVV10 by our DFT code, on a shifted 2×2×2 mesh, with the ions' part from the harmonic modes at Γ. One soft mode can dominate that part in a cell, so these are medians over every cell.", "known_error": "These weren't themselves checked against measurements. In 356 oxide cells both constants were a median 2% above those of a method in VASP, whose static constant erred by about 25% against measured oxides. That one was 1.6 to 1.8 times too high for five of nine films with much La or Zr, and only 0.4 to 0.6 of the four highest measured constants, those of Nb₂O₅, SrTa₂O₆, LaLuO₃ and a bismuth borate.", "electronic_dielectric_constant": 3.11, "static_dielectric_constant": 5.91, "mean_born_charges_e": {"B": 2.1, "N": -2.15, "O": -1.83, "Si": 3.28}}, "notes_on_the_results": {"caution": ["In these cells, as last relaxed in r²SCAN+rVV10 by our DFT code, boron has only two neighbours within 2 Å at 7 of 57 sites. The learned potential's fast quench often leaves such atoms, which a real glass needn't have. In r²SCAN+rVV10, cells with them typically have a harmonic mode at 1,800 to 2,100 cm⁻¹, which cells without them lack."]}, "run_times": ["r²SCAN+rVV10 relaxation, perturbation theory with a field and Allen–Feldman sums in our DFT code, 6 runs (95 to 100 atoms): 227 to 491 s each on 16 vCPUs (AMD EPYC)."]}